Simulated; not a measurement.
{"formula": "CuAg2Zn", "space_group": "P4mm", "property": "plasma frequency and Fermi velocity", "method": {"name": "r²SCAN", "program": "Our DFT code and BoltzTraP2 26.3.1", "known_error": "In our tests on 28 metals, its plasma frequencies missed the measured ones by 13% in the median and were mostly too high, most of all in the magnets Fe and FeSn, at 1.7 and 2.6 times the measured."}, "notes": ["BoltzTraP2 interpolated the bands from 720 irreducible k-points. The sums over the Fermi surface are at 300 K, without spin–orbit coupling. The plasma frequency is Drude's, unscreened. All electrons are taken to have one mean free path λ, which isn't calculated. Correlations that make electrons heavier are left out."], "structure": {"cell": {"a": 2.912, "c": 7.027}, "sites": [["Cu", "1a", 0, 0, 0], ["Ag", "1a", 0, 0, 0.4601], ["Ag", "1b", 0.5, 0.5, 0.7525], ["Zn", "1b", 0.5, 0.5, 0.2027]], "relaxed_in": "r²SCAN", "starting_structure": "a calculated one from the Alexandria database"}, "values": {"plasma_frequency_eV": 8.66, "rms_fermi_velocity_1e5_m_per_s": 12.7, "resistivity_times_mean_free_path_1e-16_ohm_m2": 8.49, "lowest_plasma_frequency_eV": 8.24, "highest_plasma_frequency_eV": 8.87, "resistivity_times_mean_free_path_along_best_axis_1e-16_ohm_m2": 7.98, "resistivity_times_mean_free_path_along_worst_axis_1e-16_ohm_m2": 9.75}, "ground_state": {"method": "r²SCAN", "program": "our DFT code", "energy_above_hull_meV_per_atom": 53, "magnetic_order": "none"}, "repeats": [{"of": "a sum over the Fermi surface", "report": ["Fermi surface at 300 K, on the structure that our DFT code relaxed, by BoltzTraP2 on VASP's bands in r²SCAN without spin–orbit coupling.", "The plasma frequency is 8.87 eV in the ab plane and 8.24 along c, with a root mean square of 8.66. The root-mean-square velocity is 12.7 × 10⁵ m/s. On its own k-mesh and at 300 K, this sum has 0.27 states per eV and atom at the Fermi level.", "With one mean free path for all electrons, the resistivity times that path is 7.98 × 10⁻¹⁶ Ω m² in the ab plane and 9.75 along c, with a harmonic mean of 8.49.", "Each run chooses its own uniform k-mesh, which here has 8,712 points, so part of any difference from another run may be the mesh's."], "run_times": {"this_calculation": ["BoltzTraP2, band interpolation and Boltzmann transport, 3 runs (4 atoms, 4 bands): from 8 s (126 irreducible k-points) to 11 s (720 irreducible k-points) on 4 vCPUs (AMD EPYC), summing to 28 s."]}}], "notes_on_the_results": {"notes": ["The plasma frequency is 8.87 eV in the ab plane and 8.24 along c, with a root mean square of 8.66. On their own k-mesh, these sums have 0.27 states per eV and atom at the Fermi level.", "The resistivity times λ is 7.98 × 10⁻¹⁶ Ω m² in the ab plane and 9.75 along c, with a harmonic mean of 8.49."]}, "run_times": {"this_property": ["Our DFT code, r²SCAN single point with band energies, 5 runs (4 atoms, 726 k-points): from 12 s (bands at 126 k-points) to 24 s (bands at 720 k-points) on 4 vCPUs (AMD EPYC), summing to 92 s.", "BoltzTraP2, band interpolation and Boltzmann transport, 3 runs (4 atoms, 4 bands): from 6 s (126 irreducible k-points) to 11 s (720 irreducible k-points) on 4 vCPUs (AMD EPYC), summing to 25 s.", "Together these used 7.8 vCPU-minutes."]}}